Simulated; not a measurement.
{"formula": "ScCoBi", "space_group": "F-43m", "property": "orbital make-up of the electronic states", "method": {"name": "r²SCAN, with Löwdin's projections of the states", "program": "our DFT code", "known_error": "In our tests on 61 crystals, our DFT code and VASP agreed within 0.05 eV on a centre and 1 point on a share nine times in ten, but another choice of orbitals often changes a share by 10 to 60% of itself, and typically moves a centre by 0.1 eV, or by 0.3 for an early metal's d and 0.7 for a metal's p."}, "notes": ["Our DFT code projects the states on free atoms' orbitals, made orthogonal by Löwdin's method, and our own script averages over energy, so counts and shares are approximate.", "A shell's centre is the mean energy of the middle 80% of its filled states, over all its element's atoms, and its marks are the means around their 10% and 90% points. Its count includes its share of the bonds, so a formally empty shell has one too.", "Energies are from the Fermi level, and states are counted down to −12 eV, or −17 for Sc 3d, Bi 6s and Bi 6p. A shell may have gaps between its marks, so its centre is a mean and needn't be a level. Weight in a distant band can pull a mark far out, and the centre too.", "Densities of states are of both spins, and are converged to about 5%, except beside narrow peaks and in dips. Those at the Fermi level are averaged over about 0.1 eV, so beside a steep edge they take in its tail.", "The rest of the states lies in shells that aren't named, such as most elements' outer s, or in no orbital, as between the atoms. Most metals' empty p shells aren't projected on, so their neighbours' counts and shares take in part of that weight.", "The d shell of Sc is wide enough to take in part of the neighbours' states, so its weight in the filled states and at the Fermi level can be too high.", "These states are calculated without spin–orbit coupling, which would split Bi 6p.", "The remaining notes are on the crystal's structure and ground state.", "r²SCAN puts the magnetic metals Cr, Fe and Co too low in energy beside many of their compounds, so one that has been made can seem unstable, most of all where that element is among its competing phases.", "r²SCAN can give a metal moments that are too large, or that the real one lacks, and can choose the wrong order."], "caution": "The crystal's structure or ground state is in some doubt; see the notes after the results.", "structure": {"cell": {"a": 6.249}, "sites": [["Sc", "4a", 0, 0, 0], ["Co", "4c", 0.25, 0.25, 0.25], ["Bi", "4b", 0.5, 0.5, 0.5]], "relaxed_in": "r²SCAN", "starting_structure": "a calculated one from the Open Quantum Materials Database"}, "values": {"filled_shells": {"Sc 3d": {"electrons_per_atom": 1.9, "centre_eV": -1.77, "lower_mark_eV": -5.5, "upper_mark_eV": -0.3}, "Co 3d": {"electrons_per_atom": 8.0, "centre_eV": -1.66, "lower_mark_eV": -3.1, "upper_mark_eV": -0.5}, "Bi 6s": {"electrons_per_atom": 1.7, "centre_eV": -11.47, "lower_mark_eV": -12.0, "upper_mark_eV": -9.4}, "Bi 6p": {"electrons_per_atom": 3.8, "centre_eV": -3.3, "lower_mark_eV": -5.0, "upper_mark_eV": -1.2}}, "states_at_the_fermi_level_per_eV_per_atom": 0.86, "mean_states_per_eV_per_atom_in_ranges_from_the_fermi_level": {"−1.5 to 0 eV": 1.24, "−0.3 to 0 eV": 0.85, "0 to 0.3 eV": 0.89, "0 to 1.5 eV": 0.3}, "shares_at_the_fermi_level_percent": {"Co 3d": 55, "Sc 3d": 26, "Bi 6p": 10, "the rest": 8}, "states_at_the_fermi_level_per_eV_per_atom_of_its_element": {"Sc 3d": 0.66, "Co 3d": 1.42, "Bi 6s": 0.011, "Bi 6p": 0.27}}, "ground_state": {"method": "r²SCAN", "program": "our DFT code", "energy_above_hull_meV_per_atom": 230, "magnetic_order": "antiferromagnetic"}, "notes_on_the_results": {"notes": ["Within 1.5 eV of the Fermi level the density of states, per eV and atom and averaged over about 0.1 eV, is highest (1.85) at −1.35 eV. It stays above half of that from −1.98 to −0.38 eV, which reaches beyond those 1.5 eV. Unaveraged, it is under 0.002, as in a gap or a very light band, from about +0.42 to +0.97 eV.", "The remaining notes are on the crystal's structure and ground state.", "In its magnetic order, a distortion strains the crystal by up to 0.3%, which is averaged out in the structure that is given."]}, "run_times": {"this_property": ["Our DFT code, r²SCAN single point with density of states (12 atoms, 7×7×7 k-mesh, 12×12×12 k-mesh for the density of states, spin-polarised): 80 s on 16 vCPUs (AMD EPYC)."]}}